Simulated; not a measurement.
{"formula": "Ge8Te7Se", "space_group": "R3m", "property": "a calculation that gave no result", "of": {"calculation": "a search for hops in a learned potential", "settings": {"ion": "Se", "by": "interstitial"}}, "method": {"name": "a search for hops in a learned potential, for the crystal as relaxed in r²SCAN+rVV10", "program": "UPET 0.3.1, and the DFT code"}, "caution": "The crystal's structure or ground state is in some doubt; see the notes after the results.", "structure": {"cell": {"a": 8.284, "c": 21.624}, "sites": [["Ge", "3a", 0, 0, 0], ["Ge", "3a", 0, 0, 0.4993], ["Ge", "9b", 0.1585, 0.8415, 0.8318], ["Ge", "9b", 0.1654, 0.8346, 0.334], ["Te", "3a", 0, 0, 0.2663], ["Te", "9b", 0.1665, 0.8335, 0.0991], ["Te", "9b", 0.1666, 0.8334, 0.5991], ["Se", "3a", 0, 0, 0.7716]], "relaxed_in": "r²SCAN+rVV10", "starting_structure": "an ordered model of a disordered alloy, made by putting other elements into a structure from the Materials Project or the Crystallography Open Database and relaxing it with the learned potential PET-OMat"}, "ground_state": {"method": "r²SCAN+rVV10", "program": "dft", "energy_above_hull_meV_per_atom": 37, "magnetic_order": "none"}, "notes_on_the_results": {"notes": ["No barrier is given for interstitial Se, since the search in the learned potential failed to reach the saddle of a hop that may decide the barrier, and a second search, in PET-OMat, gave no sound path either. So DFT had no sound path to calculate. The search ran in the learned potential PET-MAD, in a supercell of 64 atoms that repeats every 12.0 Å, with the crystal's lattice held. The interstitial and its saddles were then relaxed again in a cell of 256 atoms (20.4 Å), whose energies are given. The potential has no notion of charge. The interstitial can rest in several forms. Form A is a pair of Se atoms 2.29 Å apart that share one Se site. Form B, which is 0.06 eV higher, is a pair of Se atoms 2.29 Å apart that share one Se site. Form C, which is 0.04 eV higher, is at (0.67, 0.33, 0.54), with 1 Te at 2.46 Å and 3 Ge at 2.63 Å (1 atom of Te has moved 1.1 Å). Form D, which is 0.06 eV higher, is a pair of Se atoms 2.38 Å apart that share one Se site. Energies are counted from the interstitial's lowest form. The interstitial's lowest hops are one from form B to form D, of 1.06 Å along ⟨1 −1 2⟩, with its saddle at 0.09 eV; one from form A to form D, in which the interstitial only turns in place, 2 atoms moving by 0.90 and 0.80 Å, at 0.18 eV; one from form B to form B, in which the interstitial only turns in place, 2 atoms moving by 1.35 and 1.33 Å, at 0.26 eV. Of 13 candidate hops, 3 were followed to a saddle. Halfway along, and roughly relaxed by the potential in the smaller cell, one hop whose saddle wasn't reached lies at 0.33 eV. The search broke down there, so that is no result. Its band had its highest image at 7.46 eV when given up, which is no result either. The search was then repeated with PET-OMat as the potential. As the potential relaxes them, without DFT, the hops that it followed to a saddle cross the crystal in the ab plane at 0.67 eV, which is at best an upper limit. That figure doesn't count as a value. Halfway along, and roughly relaxed by the potential in the smaller cell, one hop whose saddle wasn't reached lies at 0.43 eV. The search broke down there, so that is no result. Its band had its highest image at 4.24 eV when given up, which is no result either. Every barrier, place, length and energy here, but the perfect crystal's, comes from structures that the learned potential relaxed and DFT didn't. Fixed settings of the search for hops, unless a run says otherwise: BFGS relaxes the defect's forms to 0.015 eV/Å or for 150 steps, whichever comes first. Each hop is first relaxed halfway along, in up to 5 of the roomiest ways past the atoms in between. Only hops that may bear on a barrier, and a few more, get a band, by one of those ways. Another way gets one only if its middle lies below that band's top, so a lower way can be missed. A band starts with 5 to 9 images between its ends, and has springs of 1 eV/Å² and the improved tangent. FIRE moves it to 0.3 eV/Å or for 25 steps, and then, with its top image climbing and looser limits for the others, to 0.04 eV/Å or for 80 steps. A band that passes a resting place is split there. A top image that hasn't settled is then moved on its own, by BFGS. A hop is given up if its ends relax to other places, if over 0.12 eV/Å is left on its top image, or if an atom jumps over 2.2 Å between images. In a larger cell BFGS relaxes each form and saddle to 0.01 eV/Å or for 110 steps, with a saddle kept from moving along its band. Any band still running 120 minutes into the search is stopped, and so is any relaxation at 180 minutes. Within one search, any second potential only recalculates the energies, with no atom moved, and its figures aren't given here.", "The remaining notes are on the crystal's structure and ground state.", "In r²SCAN+rVV10, a gap as narrow as this crystal's is often half the real one, or less."]}, "run_times": {"this_calculation": ["The learned potential PET-MAD, relaxations and nudged elastic bands for an interstitial's hops, then single points of the smaller cell in PET-OMat (65 atoms, at least 3 paths, minima and saddles relaxed again with 257 atoms): 22 min on 16 vCPUs (AMD EPYC).", "The learned potential PET-OMat, relaxations and nudged elastic bands for an interstitial's hops, then single points of the smaller cell in PET-MAD (65 atoms, at least 4 paths, minima and saddles relaxed again with 257 atoms): 14 min on 16 vCPUs (AMD EPYC).", "Together these used 9.5 vCPU-hours."]}}